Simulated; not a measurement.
{"formula": "InSeS", "space_group": "P2_1/c", "property": "lattice thermal conductivity", "of": {"temperature_K": 600}, "method": {"name": "the phonons' Boltzmann equation with three-phonon, four-phonon and isotope scattering, and wave-like tunnelling between branches, on forces from r²SCAN+rVV10", "program": "The DFT code, phono3py 4.13 and FourPhonon 1.3, with our own scripts for the force constants", "known_error": "In our test of r²SCAN near 300 K on 7 crystals with such strongly damped phonons, it was typically a factor of 1.4 from the measured value, and mostly too low."}, "notes": ["Se and S are ordered here on sites with like surroundings, over which a real sample may mix them at random. The conductivity is the ordered model's. Scattering by disorder is left out, so the disordered alloy's may be several times lower, above all where it mixes unlike masses.", "The conductivity is a mean over directions, for the perfect lattice as it is at 0 K, whether or not that survives to this temperature.", "The force constants were fitted to the forces in 118 randomly displaced supercells, with Born charges found by perturbation theory with r²SCAN.", "The strongest bonds set the cubic forces' share, which says little of a loosely held atom.", "The carriers' medians are weighted by the heat that each mode carries, and that of the free path needn't be the product of the other two. These medians follow whichever modes still carry the heat, so more scattering can raise them.", "Branches are counted from the lowest at each wavevector.", "The phonons' mesh has 693 wavevectors, and a listed mode's share of the heat is that of all its equivalent wavevectors together. The modes nearest Γ also stand for the longer waves that the mesh misses, so their shares, and those of the lowest frequencies, depend on the mesh. The four-phonon rates are sampled at random, so the lifetime and share of a mode that is scattered mostly that way can be far off.", "Tunnelling between branches is in the conductivity, and is left out of the shares of the heat and of the medians.", "The grains' walls are taken to scatter every phonon. The values by axis within one grain have the bulk crystal's tunnelling.", "Wavevectors q are in the reciprocal axes of the conventional cell.", "The remaining notes are on the crystal's structure and ground state.", "The gap in r²SCAN+rVV10 is typically 20 to 30% too narrow, by our tests."], "caution": "Some of these results are doubtful; see the notes after them.", "structure": {"cell": {"a": 5.402, "b": 8.576, "c": 6.69, "beta": 91.77}, "sites": [["In", "4e", 0.0271, 0.0781, 0.2452], ["Se", "4e", 0.3508, 0.5966, 0.5383], ["S", "4e", 0.1678, 0.1604, 0.5877]], "relaxed_in": "r²SCAN+rVV10", "starting_structure": "a calculated one from the Alexandria database"}, "values": {"conductivity_W_per_m_K": 1.1, "conductivity_by_axis_W_per_m_K": {"a": 1.2, "b": 0.78, "c": 1.2}, "principal_conductivities_W_per_m_K": [0.78, 1.2, 1.3], "isotopically_pure_conductivity_W_per_m_K": 1.1, "conductivity_in_100_nm_grains_W_per_m_K": 0.88, "conductivity_by_axis_within_one_100_nm_grain_W_per_m_K": {"a": 0.97, "b": 0.65, "c": 1.0}, "frequency_below_which_heat_is_carried_in_100_nm_grains_cm-1": {"50%": 38, "90%": 98}, "percent_of_heat_by_the_lowest_three_branches_in_100_nm_grains": 61, "lattice_thermal_diffusivity_mm2_per_s": 0.69, "isochoric_heat_capacity_MJ_per_m3_K": 1.58, "heat_carriers": {"median_free_path_nm": 15, "median_speed_km_per_s": 1.7, "median_lifetime_ps": 7.8, "percent_of_heat_capacity_that_carries_half_the_heat": 0.83}, "frequency_below_which_heat_is_carried_cm-1": {"50%": 31, "90%": 84}, "percent_of_heat_by_frequency_cm-1": {"0 to 20": 24, "20 to 40": 38, "40 to 60": 16, "60 to 80": 10, "80 to 100": 4, "100 to 120": 2, "120 to 140": 1, "over 140": 4}, "percent_of_heat_by_branch": {"1": 19, "2": 28, "3": 22, "4": 5, "5": 4, "6": 3, "7 to 36": 19}, "modes_that_carry_the_most_heat": [{"branch": 3, "at": "q = (1/11, 0, 0)", "equivalent_wavevectors": 2, "frequency_cm-1": 20, "speed_km_per_s": 3.4, "lifetime_ps": 43, "percent_of_heat": 3.9}, {"branch": 3, "at": "q = (0, 0, 1/9)", "equivalent_wavevectors": 2, "frequency_cm-1": 23, "speed_km_per_s": 4.1, "lifetime_ps": 18, "percent_of_heat": 2.4}, {"branch": 1, "at": "q = (1/11, 0, 0)", "equivalent_wavevectors": 2, "frequency_cm-1": 10, "speed_km_per_s": 2.0, "lifetime_ps": 70, "percent_of_heat": 2.3}, {"branch": 3, "at": "q = (1/11, 1/7, 0)", "equivalent_wavevectors": 4, "frequency_cm-1": 26, "speed_km_per_s": 3.1, "lifetime_ps": 18, "percent_of_heat": 2.2}, {"branch": 2, "at": "q = (1/11, 0, −1/9)", "equivalent_wavevectors": 2, "frequency_cm-1": 18, "speed_km_per_s": 2.3, "lifetime_ps": 51, "percent_of_heat": 1.8}, {"branch": 2, "at": "q = (0, 1/7, 0)", "equivalent_wavevectors": 2, "frequency_cm-1": 11, "speed_km_per_s": 1.9, "lifetime_ps": 60, "percent_of_heat": 1.8}, {"branch": 3, "at": "q = (0, 1/7, 0)", "equivalent_wavevectors": 2, "frequency_cm-1": 17, "speed_km_per_s": 3.1, "lifetime_ps": 24, "percent_of_heat": 1.8}, {"branch": 2, "at": "q = (0, 0, 1/9)", "equivalent_wavevectors": 2, "frequency_cm-1": 10, "speed_km_per_s": 1.8, "lifetime_ps": 68, "percent_of_heat": 1.8}], "heat_capacity_weighted_anharmonic_linewidth_percent_of_frequency": 6.1, "cubic_forces_at_classical_thermal_displacements_percent_of_harmonic": 27, "four_phonon_percent_of_heat_carrying_phonons_scattering": 16, "tunnelling_percent_of_conductivity": 16}, "ground_state": {"method": "r²SCAN+rVV10", "program": "dft", "energy_above_hull_meV_per_atom": 94, "magnetic_order": "none"}, "notes_on_the_results": {"notes": ["The direction of the lowest principal value lies along b.", "The conductivity would be 17% higher without four-phonon scattering, and 1% lower in the relaxation-time approximation.", "Our own correction for the longest sound waves, which phono3py's mesh samples poorly, gives 11% of the conductivity.", "Tunnelling isn't calculated again for the mean values without four-phonon scattering, with one isotope of each element and in grains, but is held at 0.18 W/(m K).", "By the fitted force constants, the lowest optical mode at Γ is 43 cm⁻¹, with 55% of its kinetic energy on In and 38% on Se; and the lowest mode of the waves that double the cell, at q = (0, 1/2, 0), is 30 cm⁻¹, with 49% of its kinetic energy on In, 38% on Se and 13% on S. Under 40 cm⁻¹ the fit can be off by tens of cm⁻¹, and can hide a weak instability.", "At 600 K its phonons are strongly damped. Heat then also shifts their frequencies, which is left out, and can change the value by a third or more.", "A separate calculation of its harmonic spectrum, by frozen waves, found no imaginary mode at its own wavevectors."]}, "run_times": {"this_property": ["Drawing of randomly displaced supercells: 2 s on 4 vCPUs (Intel Xeon).", "r²SCAN+rVV10 single point, 122 runs: from 8 s (36 atoms, 6 k-points) to 40 s (60 atoms, 2×2×2 k-mesh) on 16 vCPUs (AMD EPYC), summing to 37 min.", "r²SCAN DFPT permittivity and Born charges with their ground state (12 atoms, 48 k-points, further k-points of its own for the field's response): 29 s on 16 vCPUs (AMD EPYC).", "phono3py and FourPhonon, phonon Boltzmann transport with three-phonon scattering and randomly sampled four-phonon processes, after a fit of force constants to given forces (12 atoms, 693 three-phonon q-points): 4.2 min on 16 vCPUs (AMD EPYC).", "Together these used 11 vCPU-hours."]}}